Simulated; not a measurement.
{"film": "amorphous In–Ga oxide (In:Ga = 1:2)", "defect": "one N in place of an O", "series": "N atoms in place of O in amorphous In–Ga oxide (In:Ga = 1:2), from site to site", "method": "Plane-wave PAW DFT in our DFT code, at the one k-point (¼, ¼, ¼) and at the film's own fixed lattice. r²SCAN found the structures, with the middle of a smooth cutoff at 330 eV in the searches and then at 540 eV. HSE06, DD-PBE0 and HISS are single points at those structures, at 510 eV. DD-PBE0 has 1/ε∞ = 0.284 of exact exchange, by the film's calculated ε∞, and HISS is a double range-separated hybrid. An even number of electrons was relaxed without spin, and then tested for a lower magnetic state in r²SCAN, but not in the hybrids. \"HSE06, relaxed\" is no single point, but has each structure converged again in HSE06. At each charge DFT relaxed starting structures about the site. Where a first round of those gave a form of the wanted sort, with an even number of electrons, a learned potential proposed more. The lowest form of that sort was taken, which needn't be the lowest in the cell. Where hops were searched, it then settled, step by step, into any lower minimum that it reaches with its charge kept, either over less than 0.2 eV or, if that minimum is no hop away, by a way no higher than its lowest hop. The film wasn't annealed about it. At −1 it's the ion N³⁻ at the chosen O's site, or within 2.5 Å of it. At 0 that N has one hole, and at +1 it's bonded to a neighbouring O, wherever the two then lie. A lone N with two holes, or one that is bonded to several O, wasn't searched. A single hole counts as trapped if two atoms have at least 0.45 of its spin in r²SCAN, by Hirshfeld's moments. r²SCAN tends to spread a hole, and to distort the film too little about it. It may find none where a hybrid would, and the hybrids' single points may bind one too weakly. That, or a missed form, would make the correlation energy U too low. A formation energy has the Fermi level at the same method's conduction edge, counts N from ½N₂ and O from ½O₂ at rest, and has Kumagai and Oba's correction for a charge's images. A level (q/q′) is the Fermi level at which those charges' lowest forms tie. Unless they say otherwise, levels are counted from the same method's conduction edge in the perfect cell, with its atoms at rest, so a positive one is in the band. The valence edge is that cell's highest filled level, and a level under it means that the holes would rather be in the band. Two charges' forms may lie at different places, and what is calculated from both then includes the energy of that move. The edges are from a 2×2×2 mesh through Γ. Electrons that spread over more than a quarter of the atoms are the band's, and give no value. Atoms' charges and spins, lengths and harmonic wavenumbers are r²SCAN's, the last with all but the defect's own atoms held. A free energy adds the ideal gases, those atoms' modes and an O₂'s spin states, less the chosen O's three modes for each O of the film that those atoms include or replace, and no other change in the film's vibrations or edges. To see whether the glass itself had relaxed, each of r²SCAN's forms was undone and relaxed, which can miss a gain. A form one hop away wasn't, and may include one. It's the end of a hop that was recorded, and others may end lower. In, Ga and Zn count as bonded to O, F or N within 2.65, 2.35 and 2.5 Å, and to Cl within 0.35 more. Two anions are bonded within 2.1 Å, or 2.3 with Cl. A metal's count of O leaves out an added O₂. Its bond to O is broken or made if it passes that length by 0.15 Å on both sides. Coordinates are in Å from the middle of the defect's anions, or from the O that has most of a lone hole, as are a form's distances to the chosen site and to other forms. The film's change leaves out any atom that is added or taken out, with its bonds.", "film's_making": "The film is modelled by 8 cubic, periodic and stoichiometric cells of 180 atoms, with no surface and no hydrogen of their own. A learned potential cooled each from a melt, at 10 K/ps from 1,900 to 700 K, at no pressure. r²SCAN relaxed the cells to zero pressure, though a cube keeps a shear stress of about 1 GPa, and aged them: it put a vacancy (neutral, and +2) or a proton at each O, or a hydride beside each metal atom, relaxed, undid that and relaxed again, and kept any form that was over 0.04 eV lower with no O–O or metal–metal bond. A wider search can still find lower ones. A sputtered or ALD film isn't made so, and its structure may differ.", "known_errors": "At 30 sites of ten such defects in three compositions, r²SCAN's search was repeated with up to twice the starts and other random shakes. Of their 55 forms, 51 kept their energy within 0.05 eV. The other four differed by 0.3 to 0.5 eV (20 to 35% of r²SCAN's mean gap), two each way, so a search can miss a lower form. In cells four times as large, relaxed again in r²SCAN at the lower cutoff and with no new search, 55 formation energies moved by 0.13 eV, and 39 levels by 0.12 (root mean squares; both about 9% of that gap). Those of charged added O, of two holes and of two trapped electrons moved by up to 0.5. At the same structures, 16 r²SCAN levels differed in VASP by 0.04 eV, and 47 formation energies by 0.08 (root mean squares; 3 and 6% of that gap). From each method's conduction edge, 27 two-electron levels of added O, and of N, F or Cl in an O's place, lay on average 0.60 eV higher in r²SCAN than in the RPA with G₀W₀'s edge, and 0.42 higher in HSE06 (20 and 14% of G₀W₀'s gap). DD-PBE0's and HISS's differed from the RPA's by 2 and 4% of it (root mean squares).", "lab_check": "No energy or level of this defect in an amorphous film was compared with a measurement, so those and their trends with composition are unchecked. In crystals, the enthalpies of making Zn₃N₂, GaN and InN from their metals' oxides and N₂, with O₂ given off, were compared with measured ones, at 298 K and with r²SCAN's harmonic modes. HSE06's were 8% too low (0.39 eV for each N; a root mean square), which misses our bar of 0.2 eV, DD-PBE0's 8%, r²SCAN's 6% and HISS's 3%. HSE06's changes between metals were off by 22% of the measured changes, within our bar of 50%. In crystalline ZnO, the (0/−1) level's depth under the conduction edge was compared with a measured optical threshold. HSE06's was 45% too shallow (0.95 eV), which misses our bar of 0.3 eV, r²SCAN's 72%, DD-PBE0's 30% and HISS's 27%, though a threshold can overstate a level's depth. There HSE06 puts most of the neutral form's hole on N, as is observed. The level's change between oxides is unchecked. HSE06's gap of amorphous InGaZnO₄ is 21% under measured ones, and DD-PBE0's and HISS's are 8 to 9% over.", "cell": {"atoms": "In24 Ga48 O108", "side_Å": 13.1, "film's_density_g/cm³": 5.82}, "site": "cell 2, site 166 (Ga4), an O that was chosen at random, apart from its cell's others", "that_O_in_the_perfect_film": {"its_metals_(and_how_many_O_each_has)": "Ga at 1.88 Å (4 O), Ga at 1.94 Å (5 O), Ga at 2.03 Å (5 O), Ga at 2.07 Å (6 O)", "Bader_charge_e": -1.35, "electron's_potential_energy_over_the_mean_at_O_eV": -0.09, "atoms_within_3.5_Å_of_it_xyz": "O 0.00 0.00 0.00; Ga 0.54 1.77 0.29; Ga -1.21 0.42 -1.45; Ga -0.05 -0.99 1.77; Ga 0.87 -1.63 -0.93; O -0.94 -1.43 -1.75; O -0.53 2.23 -1.19; O 0.60 -2.42 0.76; O 1.26 0.39 2.25; O -1.87 -0.87 2.03; O 2.31 1.73 -0.21; O -0.40 2.43 1.70; O 1.48 -0.20 -2.60; O 2.79 -1.22 -0.38; O -2.94 0.50 -0.75; Ga -3.12 0.09 1.07; Ga 3.28 0.33 0.50"}, "cell's_gap_eV": {"r²SCAN": 1.99, "HSE06": 3.05, "DD-PBE0": 4.08, "HISS": 4.0, "HSE06, relaxed": 3.09}, "calculated_static_permittivity_in_the_correction": 12.8, "charges": [{"charge": "+1", "starting_structures": "33", "it_is": "N bonded to an O", "bonds": ["O–N at 1.511 Å"], "its_anions": [{"atom": "O", "its_metals_(and_how_many_O_each_has)": "Ga at 1.88 Å (4 O), Ga at 1.99 Å (5 O)", "Bader_charge_e": -0.88}, {"atom": "N", "its_metals_(and_how_many_O_each_has)": "Ga at 1.96 Å (4 O), Ga at 1.98 Å (4 O), Ga at 2.02 Å (3 O)", "Bader_charge_e": -0.96}], "from_the_chosen_site_Å": 0.88, "film's_change": {"furthest_move": "O by 1.54 Å", "move_over_0.5_Å": "3 O and 2 Ga", "bonds_broken": "2 In–O and 3 Ga–O", "bonds_made": "3 In–O and 1 Ga–O"}, "atoms_within_3.5_Å_xyz": "O 0.40 -0.63 0.10; N -0.40 0.63 -0.10; Ga 0.40 -0.28 1.94; Ga 0.84 2.17 0.07; Ga 1.53 -0.97 -1.50; Ga -0.83 1.01 -1.98; O -0.25 -0.77 -2.25; Ga -2.23 0.56 0.75; O -1.39 -0.31 2.24; O 1.60 1.11 1.86; O -0.02 2.73 -1.57; O 2.56 1.99 -0.58; O -2.67 1.06 -1.70; O 3.22 -0.82 -0.51", "its_own_atoms'_wavenumbers_cm⁻¹": [832, 682, 587, 578, 355, 287], "highest_filled_Kohn–Sham_level,_where_it's_over_the_valence_edge_and_lies_at_the_defect,_from_the_conduction_edge_eV": {"r²SCAN": -1.81, "HSE06": -2.86, "DD-PBE0": -3.89, "HISS": -3.81, "HSE06, relaxed": -2.81}, "formation_energy_eV": {"r²SCAN": 5.93, "HSE06": 6.04, "DD-PBE0": 6.51, "HISS": 6.65, "HSE06, relaxed": 6.04}, "of_which_the_images'_correction_in_r²SCAN_eV": 0.08, "to_add_for_a_free_energy_eV": {"against": "1 bar of N₂ and 0.2 bar of O₂"}}, {"charge": "0", "starting_structures": "8, of which 1 shared their charge with a band, or had no bond to hold it", "its_anions": [{"atom": "N", "its_metals_(and_how_many_O_each_has)": "Ga at 1.95 Å (3 O), Ga at 1.99 Å (4 O), Ga at 2.05 Å (4 O), Ga at 2.11 Å (4 O)", "Bader_charge_e": -1.26, "spin": 0.67}], "atoms_with_at_least_0.1_of_the_hole's_spin": [{"atom": "N", "its_metals_(and_how_many_O_each_has)": "Ga at 1.95 Å (3 O), Ga at 1.99 Å (4 O), Ga at 2.05 Å (4 O), Ga at 2.11 Å (4 O)", "Bader_charge_e": -1.26, "spin": 0.67, "is_the_defect's_own_atom": true}, {"atom": "O", "its_metals_(and_how_many_O_each_has)": "Ga at 1.82 Å (4 O), Ga at 2.02 Å (5 O), In at 2.13 Å (5 O)", "Bader_charge_e": -1.26, "spin": 0.12, "from_the_first_Å": 2.81, "is_the_defect's_own_atom": false}], "from_the_chosen_site_Å": 1.2, "film's_change": {"furthest_move": "O by 0.78 Å", "move_over_0.5_Å": "2 O", "bonds_broken": "1 In–O and 2 Ga–O", "bonds_made": "2 In–O and 2 Ga–O"}, "atoms_within_3.5_Å_xyz": "N 0.00 0.00 0.00; Ga -1.75 -0.15 0.86; Ga -0.29 0.33 -1.94; Ga 1.47 1.42 0.00; Ga 0.92 -1.19 1.49; O 0.38 -1.46 -2.07; O -0.84 -1.17 2.16; O 0.63 1.99 -1.65; O 2.15 0.29 1.68; O 0.67 2.39 1.30; O -2.13 0.36 -1.87; O 1.71 -2.44 0.34; O -2.28 1.39 1.75; Ga 2.17 -1.93 -1.41; O 3.17 1.29 -0.68", "formation_energy_eV": {"r²SCAN": 5.14, "HSE06": 5.23, "DD-PBE0": 5.25, "HISS": 5.35, "HSE06, relaxed": 5.22}}, {"charge": "−1", "starting_structures": "25", "it_is": "a nitride ion", "its_anions": [{"atom": "N", "its_metals_(and_how_many_O_each_has)": "Ga at 1.86 Å (3 O), Ga at 1.90 Å (4 O), Ga at 1.95 Å (4 O), Ga at 1.97 Å (4 O)", "Bader_charge_e": -1.67}], "from_the_chosen_site_Å": 0.06, "film's_change": {"furthest_move": "Ga by 0.13 Å"}, "atoms_within_3.5_Å_xyz": "N 0.00 0.00 0.00; Ga 0.52 1.77 0.25; Ga -1.23 0.41 -1.39; Ga -0.08 -0.92 1.71; Ga 0.80 -1.58 -0.87; O -1.05 -1.46 -1.78; O 0.59 -2.44 0.82; O -0.55 2.33 -1.21; O 1.34 0.45 2.30; O -1.92 -0.82 2.09; O 2.33 1.83 -0.20; O -0.37 2.49 1.70; O 1.50 -0.12 -2.68; O 2.82 -1.18 -0.36; O -2.99 0.54 -0.75; Ga 3.23 0.39 0.52; Ga -3.13 0.13 1.08", "its_own_atoms'_wavenumbers_cm⁻¹": [778, 714, 459], "highest_filled_Kohn–Sham_level,_where_it's_over_the_valence_edge_and_lies_at_the_defect,_from_the_conduction_edge_eV": {"r²SCAN": -1.22, "HSE06": -2.14, "DD-PBE0": -3.14, "HISS": -2.97, "HSE06, relaxed": -2.18}, "formation_energy_eV": {"r²SCAN": 4.2, "HSE06": 3.95, "DD-PBE0": 3.54, "HISS": 3.75, "HSE06, relaxed": 3.92}, "of_which_the_images'_correction_in_r²SCAN_eV": 0.12, "to_add_for_a_free_energy_eV": {"against": "1 bar of N₂ and 0.2 bar of O₂", "100 °C": -0.04}}], "between_the_charges'_forms_in_r²SCAN_Å": {"+1 and 0": 0.9, "+1 and −1": 0.9, "0 and −1": 1.2}, "levels_from_the_conduction_edge_eV": {"(+1/−1)": {"r²SCAN": -0.87, "HSE06": -1.05, "DD-PBE0": -1.48, "HISS": -1.45, "HSE06, relaxed": -1.06}, "(+1/0)": {"r²SCAN": -0.8, "HSE06": -0.81, "DD-PBE0": -1.26, "HISS": -1.3, "HSE06, relaxed": -0.82}, "(0/−1)": {"r²SCAN": -0.94, "HSE06": -1.29, "DD-PBE0": -1.71, "HISS": -1.6, "HSE06, relaxed": -1.31}}, "those_levels_over_the_valence_edge_eV": {"(+1/−1)": {"r²SCAN": 1.12, "HSE06": 2.01, "DD-PBE0": 2.6, "HISS": 2.56, "HSE06, relaxed": 2.02}, "(+1/0)": {"r²SCAN": 1.19, "HSE06": 2.25, "DD-PBE0": 2.83, "HISS": 2.7, "HSE06, relaxed": 2.27}, "(0/−1)": {"r²SCAN": 1.05, "HSE06": 1.77, "DD-PBE0": 2.37, "HISS": 2.41, "HSE06, relaxed": 1.78}}, "correlation_energy_U,_the_second_electron's_level_less_the_first's_eV": {"r²SCAN": -0.14, "HSE06": -0.48, "DD-PBE0": -0.45, "HISS": -0.3, "HSE06, relaxed": -0.49}, "stablest_of_these_charges_at_the_conduction_edge,_before_any_hop": {"r²SCAN": "−1", "HSE06": "−1", "DD-PBE0": "−1", "HISS": "−1", "HSE06, relaxed": "−1"}, "those_methods_agree_on_it": true, "formation_energy_of_this_site's_bare_vacancy,_before_any_settling_elsewhere,_by_charge_eV": {"+2": {"r²SCAN": 3.78, "HSE06": 3.95, "DD-PBE0": 4.86, "HISS": 4.88, "HSE06, relaxed": 3.99}, "0": {"r²SCAN": 3.73, "HSE06": 3.64, "DD-PBE0": 3.73, "HISS": 4.07, "HSE06, relaxed": 3.64}}, "energy_of_filling_it_from_½N₂,_with_electrons_at_the_conduction_edge_eV": {"from charge 0 to −1": {"r²SCAN": 0.47, "HSE06": 0.31, "DD-PBE0": -0.18, "HISS": -0.32, "HSE06, relaxed": 0.28}, "from charge +2 to −1": {"r²SCAN": 0.42, "HSE06": 0.0, "DD-PBE0": -1.31, "HISS": -1.14, "HSE06, relaxed": -0.08}}, "note_on_the_runs": "A run of rough relaxations has up to four, with the time of all and the steps of the longest.", "run_times": ["rough r²SCAN relaxations of a search, in our DFT code, 39 runs (180 atoms): 125 to 1,501 s each on 4 vCPUs (AMD EPYC, Intel Xeon).", "relaxations with a learned potential, and not DFT, 2 runs (180 atoms): 8 s each on one shared H100.", "r²SCAN relaxation and single point, in our DFT code, 4 runs (180 atoms): 210 to 897 s each on 8 vCPUs (AMD EPYC, Intel Xeon).", "single points in HSE06, DD-PBE0, HISS, with the search for lower states, in our DFT code, 4 runs (180 atoms): 41 to 93 s each on one H100.", "HSE06 relaxation and single point, in our DFT code, 4 runs (180 atoms): 23 to 45 s each on one H100.", "r²SCAN force constants by finite differences, in our DFT code, 3 runs (180 atoms): 316 to 826 s each on 8 vCPUs (AMD EPYC, Intel Xeon).", "the molecule N₂ in each method, with its modes, in our DFT code (2 atoms): 132 s on 8 vCPUs (AMD EPYC).", "the molecule O₂ in each method, in our DFT code (2 atoms): 44 s on one H200.", "rough r²SCAN relaxations of a search, in our DFT code (180 atoms): 43 s on 8 vCPUs (AMD EPYC).", "single points in r²SCAN, HSE06, DD-PBE0, HISS, with the search for lower states, in our DFT code (180 atoms): 136 s on one H100.", "single points in HSE06, with the search for lower states, in our DFT code (180 atoms): 40 s on one H100."]}